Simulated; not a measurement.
{"formula": "Sr2MgPd3Ga4", "space_group": "P-4m2", "property": "relaxed structure and formation energy", "method": {"name": "r²SCAN", "program": "dft", "known_error": "On alloys and other crystals with few anions or none in our tests, it missed measured formation enthalpies by 0.05 eV per atom and volumes by 1.5% on average. Its competing phases and elements may have used any of our builds. Put on one zero, their energies agreed within 0.13 meV per atom in nine of ten, but about one magnetic run in fifty ended in another state."}, "notes": ["A learned potential took the relaxation's first steps, and DFT finished it. No distortion of lower symmetry was looked for, except any that an order of spins or orbitals brings, so the crystal may be unstable against one.", "The hull is built from a list of measured and predicted phases of these elements, in the same method. Most of those were relaxed by a learned potential and then loosely by DFT, which in a few left the potential's cell as it was.", "In our tests the cohesive energies of 22 transition metals missed by 0.4 eV per atom on average, and a compound carries its elements' errors in proportion.", "The states at the Fermi level are averaged over about 0.1 eV.", "A label such as Pd1 counts that element's sites, in the structure's order.", "Our list of phases has no other structure of this formula, so none was compared."], "structure": {"cell": {"a": 4.372, "c": 10.835}, "sites": [["Sr", "2g", 0, 0.5, 0.2584], ["Mg", "1a", 0, 0, 0], ["Pd", "1b", 0.5, 0.5, 0], ["Pd", "2g", 0, 0.5, 0.6233], ["Ga", "1c", 0.5, 0.5, 0.5], ["Ga", "1d", 0, 0, 0.5], ["Ga", "2g", 0, 0.5, 0.8591]], "relaxed_in": "r²SCAN", "before_relaxation": {"source": "a calculated one from the Alexandria database", "space_group": "P-4m2", "cell": {"a": 4.318, "c": 11.346}, "sites": [["Sr", "2g", 0, 0.5, 0.2593], ["Mg", "1a", 0, 0, 0], ["Pd", "1b", 0.5, 0.5, 0], ["Pd", "2g", 0, 0.5, 0.6253], ["Ga", "1c", 0.5, 0.5, 0.5], ["Ga", "1d", 0, 0, 0.5], ["Ga", "2g", 0, 0.5, 0.8548]]}}, "values": {"formation_energy_eV_per_atom": -0.627, "energy_above_hull_meV_per_atom": 82, "cohesive_energy_eV_per_atom": 3.52, "band_gap_eV": 0.0, "states_at_fermi_level_per_eV_per_atom": 0.57, "unenhanced_sommerfeld_coefficient_mJ_per_K2_per_mol_of_atoms": 1.35, "density_g_per_cm3": 6.4, "volume_Å3_per_atom": 20.71, "magnetic_order": "none", "dimensions_of_bonding": 3, "is_polar": false, "nearest_neighbours_Å": {"Pd–Ga": 2.55, "Mg–Ga": 2.67, "Sr–Ga": 3.34}, "neighbours": {"Sr": "8 Ga (4 at 3.34 and 4 at 3.41 Å), 6 Pd (4 at 3.35 and 2 at 3.55 Å) and 2 Mg at 3.55 Å", "Mg": "4 Ga at 2.67 Å, 4 Pd at 3.09 Å and 4 Sr at 3.55 Å [distorted cuboctahedron]", "Pd1": "4 Ga at 2.67 Å, 4 Mg at 3.09 Å and 4 Sr at 3.55 Å [distorted cuboctahedron]", "Pd2": "5 Ga (1 at 2.55 and 4 at 2.56 Å) and 4 Sr at 3.35 Å", "Ga1 and Ga2": "4 Pd at 2.56 Å, 4 Ga at 3.09 Å and 4 Sr at 3.41 Å", "Ga3": "3 Pd (1 at 2.55 and 2 at 2.67 Å), 2 Mg at 2.67 Å and 4 Sr at 3.34 Å"}, "lowest_mixture_of_other_formulas": [{"formula": "SrGa2", "space_group": "P6/mmm", "share_of_atoms": 0.4, "formation_energy_eV_per_atom": -0.602, "structure_is_from": "the Materials Project"}, {"formula": "SrPd3Ga2", "space_group": "P6/mmm", "share_of_atoms": 0.4, "formation_energy_eV_per_atom": -0.812, "structure_is_from": "OQMD"}, {"formula": "MgPd", "space_group": "Pm-3m", "share_of_atoms": 0.2, "formation_energy_eV_per_atom": -0.717, "structure_is_from": "the Materials Project"}], "energy_above_that_mixture_meV_per_atom": 82}, "notes_on_the_results": {"notes": ["The formation energy is relative to fcc Sr (ferromagnetic in r²SCAN, unlike the real metal; the moments lower that metal by about 8 meV per Sr atom), hcp Mg, fcc Pd (ferromagnetic in r²SCAN, unlike the real metal; the moments lower that metal by about 10 meV per Pd atom) and α-Ga.", "No lower state came from starting with parallel spins."]}, "run_times": {"relaxation_and_ground_state": ["The learned potential PET-MAD, first guess at the structure, which DFT may not use (10 atoms): 21 s on 4 vCPUs (AMD EPYC).", "r²SCAN single point, 5 runs (10 atoms): from 10 s (144 k-points, light settings) to 29 s (432 k-points) on 4 vCPUs (AMD EPYC), summing to 99 s.", "r²SCAN relaxation (10 atoms, 196 k-points, 4 steps): 8 s on 16 vCPUs (AMD EPYC).", "r²SCAN single point with band energies (10 atoms, 256 k-points, bands at 121 k-points): 15 s on 16 vCPUs (AMD EPYC).", "Together these used 14 vCPU-minutes."]}}